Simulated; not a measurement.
{"compound": "Ga2(hmds)2(Me)2(NH2)2", "formula": "C14H46Ga2N4Si4", "g_per_mol": 522.3, "ligands_with_charges_guessed_from_their_bond_lengths": {"hmds": "C[Si](C)(C)[N-][Si](C)(C)C, bound by 1 N", "Me": "[CH3-], bound by 1 C", "NH2": "[NH2-], bound by 1 N to 2 metal atoms"}, "crystal": "The start is a measured structure (at 173 K, Bethany L. Kormos et al., 2005, doi:10.1021/ja045149f; COD 4111422). As it's used here, it's in P2_1/c and is made of molecules, with 2 C14H46Ga2N4Si4 in a primitive cell.", "method": "Plane-wave PAW DFT in VASP 6.6.1, at 520 eV, without spin–orbit coupling. rev-vdW-DF2 relaxed the crystal, with its cell and in its starting symmetry unless a mode at Γ proved clearly unstable, and the free molecule. r²SCAN-D4, r²SCAN+rVV10 and, in all but the dearest crystals, PBE0-D4 are single points on those structures. The compound is taken to stay this crystal and to evaporate whole: melting, other crystal forms, the loss of a ligand and decomposition weren't calculated, so a value doesn't show that it can be sublimed. Each molecule is in a cube that keeps it over 9 Å from its images, with a dipole correction. The crystal's k-mesh is 3×2×1 for its energies, in a primitive cell of 6.7×12.1×16.3 Å, and repeats over at least 10.5 Å for its relaxation. PBE0's exact exchange is cut off at 7 Å in both phases. No other size of molecule was tried in the vapour. Its vibrations weren't calculated, so it has no vapour pressure, and the crystal's stability is untested.", "known_errors": ["In a check against measurements, rev-vdW-DF2 met our marks for enthalpies and temperatures, but missed our mark for changes between like compounds. They're mostly halides, carbonyls, cyclopentadienyls and β-diketonates, with no amide or alkoxide. Some vibrations, single points and gases' shapes were redone after its first scores.", "On 69 measured crystals the enthalpy's mean error was 13% in rev-vdW-DF2, 13% in r²SCAN-D4, 19% in r²SCAN+rVV10 and 11% in PBE0-D4, with biases of +8%, +3%, +17% and +3%. Part of that is the measurements', as two of one compound differ by 13% on average, in the 39 that have several. In rev-vdW-DF2 the change between 92 like pairs was off by 14 kJ/mol (81% of its mean size), with the right sign in 40 of the 53 changes of 10 kJ/mol or more.", "On 29, the kelvins at which a measured pressure is reached were off by 8%, 12%, 8% and 12%, in that order of methods, and the pressures by a mean 1.0, 1.6, 1.0 and 1.7 powers of ten. For the 16 metal-organics, hypothetical packings included, log10 of the calculated pressure over the measured one averaged +1.2, +1.9, +0.1 and +2.4, and 9 M(acac)3's entropies of sublimation were 12 to 20% too high, which r²SCAN+rVV10's high enthalpies offset.", "Hypothetical packings were off by 24% in 25 enthalpies and 15% in 6 temperatures, in rev-vdW-DF2. The worst temperature, ZrBr4's, was off by -44%.", "A second DFT program, our DFT code, repeated 44 early crystals' static energies on the same structures. It differed by a mean 1.5% in r²SCAN+rVV10, but was always lower in rev-vdW-DF2: by 4 to 7% for compounds with carbon, and by up to 18% for halides.", "In small crystals, 680 eV (six tested) or finer grids (five) moved the static energies by 0.6% at most. Another 3 Å on the least vacuum and the mesh's least repeat (eleven) moved them by up to 0.3%, or 2% in SbI3. A larger cell for the vibrations moved six crystals' entropies by up to 1.6%, and their lowest optical modes by up to 7%, but in 39 whose first cell had forces of over 0.04 eV/Å it moved the entropy by up to 6%, and in 17 of those a low mode by 10 to 58%. ", "For a random 30 early molecules of over 35 atoms, a longer search of the gas's shapes, from another seed, gained at most 0.6 kJ/mol (0.3% of the static energy). "], "spin": {"net_unpaired_electrons": "0", "about": "No other spin of the crystal's own molecule was calculated. The monomer's spin was chosen separately."}, "sublimation": [{"change": "Ga2(hmds)2(Me)2(NH2)2, crystal → Ga2(hmds)2(Me)2(NH2)2, gas", "static_energy_kJ_per_mol": {"rev-vdW-DF2": 154.6, "r²SCAN-D4": 142.3, "r²SCAN+rVV10": 155.5, "PBE0-D4": 141.1, "range": "14.4 kJ/mol, 10% of their mean size"}, "enthalpy_at_298_K_kJ_per_mol_guessed_as_2RT_less": {"rev-vdW-DF2": 149.6, "r²SCAN-D4": 137.4, "r²SCAN+rVV10": 150.5, "PBE0-D4": 136.2, "range": "14.3 kJ/mol, 10% of their mean size"}}, {"change": "1/2 Ga2(hmds)2(Me)2(NH2)2, crystal → GaC7H23N2Si2 (the monomer), gas", "static_energy_kJ_per_mol": {"rev-vdW-DF2": 164.1, "r²SCAN-D4": 169.0, "r²SCAN+rVV10": 176.5, "PBE0-D4": 168.0, "range": "12.4 kJ/mol, 7% of their mean size"}, "enthalpy_at_298_K_kJ_per_mol_guessed_as_2RT_less": {"rev-vdW-DF2": 159.2, "r²SCAN-D4": 164.0, "r²SCAN+rVV10": 171.6, "PBE0-D4": 163.1, "range": "12.4 kJ/mol, 8% of their mean size"}}], "parts_of_the_first_static_energy_kJ_per_mol": {"parting_the_rigid_molecules_in_rev-vdW-DF2": 159.7, "their_relaxing_in_the_gas_in_rev-vdW-DF2": -5.2, "the_D4_term_of_r²SCAN-D4": 99.7, "the_D4_term_of_PBE0-D4": 158.1}, "in_rev-vdW-DF2": {"mean_bonds_Å": {"measured": {"Ga–N": 1.963, "Ga–C": 1.958}, "relaxed_crystal": {"Ga–N": 1.985, "Ga–C": 1.977}, "gas": {"Ga–N": 1.985, "Ga–C": 1.969}}, "crystal": {"density_g_per_cm3": 1.312, "short_contacts_between_molecules_Å": {"H···H": 2.15, "C···H": 2.81, "C···C": 3.79}, "space_group": "P2_1/c", "hall_symbol": "-P 2ybc", "cell_Å_and_degrees": [6.703, 16.274, 13.749, 90.0, 118.212, 90.0], "fractional_sites": "Ga 0.4583 0.4293 0.5560; Si 0.7606 0.2765 0.6592; Si 0.8318 0.4291 0.8033; N 0.7131 0.3795 0.6763; N 0.4641 0.5530 0.5682; C 0.6433 0.2513 0.5083; C 0.0725 0.2511 0.7268; C 0.6162 0.2038 0.7129; C 0.0336 0.3623 0.9213; C 0.0070 0.5203 0.8046; C 0.5996 0.4632 0.8354; C 0.1456 0.3902 0.5059; H 0.6594 0.1844 0.5001; H 0.7382 0.2823 0.4718; H 0.4629 0.2668 0.4583; H 0.1375 0.2311 0.8129; H 0.1754 0.3037 0.7259; H 0.1003 0.2004 0.6813; H 0.4307 0.2082 0.6627; H 0.6582 0.2168 0.7991; H 0.6656 0.1398 0.7082; H 0.9631 0.3015 0.9228; H 0.0727 0.3931 0.9998; H 0.1950 0.3533 0.9198; H 0.1467 0.4985 0.7902; H 0.0840 0.5514 0.8856; H 0.9141 0.5673 0.7415; H 0.5025 0.4091 0.8378; H 0.4796 0.5055 0.7721; H 0.6660 0.4949 0.9156; H 0.1335 0.3229 0.4963; H 0.0278 0.4187 0.4265; H 0.0935 0.4070 0.5684; H 0.5743 0.5791 0.6421; H 0.3069 0.5760 0.5487"}, "gas": {"Ga2(hmds)2(Me)2(NH2)2": {"search": "The learned potential OrbMol-v2 relaxed 40 shaken starts, with any groups turned, and no other isomer tried. DFT relaxed the shape that it has in the crystal's start, and the potential's lowest. They ended within 0.3 kJ/mol.", "ligand_atoms_at_bonding_distance": "Ga has 1 C and 3 N (×2)", "dipole_D": 0.0, "structure_Å": "Ga 0.157 1.196 -0.870; Ga -0.157 -1.196 0.870; Si 2.640 2.929 -1.388; Si 2.203 0.386 -3.080; Si -2.640 -2.929 1.388; Si -2.203 -0.386 3.080; N 1.849 1.415 -1.725; N -1.849 -1.415 1.725; N -0.530 -0.694 -1.059; N 0.530 0.694 1.059; C 2.143 3.571 0.322; C 4.520 2.780 -1.343; C 2.155 4.263 -2.632; C 3.660 0.977 -4.122; C 2.665 -1.359 -2.520; C 0.723 0.297 -4.254; C -2.143 -3.571 -0.322; C -4.520 -2.780 1.343; C -2.155 -4.263 2.632; C -3.660 -0.977 4.122; C -2.665 1.359 2.520; C -0.723 -0.297 4.254; C -1.319 2.479 -1.105; C 1.319 -2.479 1.105; H 2.591 4.570 0.461; H 2.524 2.930 1.133; H 1.056 3.685 0.458; H 4.971 2.705 -2.342; H 4.835 1.900 -0.760; H 4.945 3.673 -0.855; H 1.067 4.439 -2.608; H 2.421 3.977 -3.662; H 2.655 5.221 -2.412; H 3.561 2.023 -4.451; H 3.708 0.351 -5.029; H 4.620 0.870 -3.597; H 3.570 -1.319 -1.891; H 2.892 -1.997 -3.390; H 1.892 -1.875 -1.928; H 0.529 1.292 -4.687; H -0.209 -0.032 -3.766; H 0.922 -0.397 -5.088; H -2.591 -4.570 -0.461; H -1.056 -3.685 -0.457; H -2.524 -2.930 -1.133; H -4.971 -2.705 2.342; H -4.835 -1.900 0.760; H -4.945 -3.673 0.855; H -1.067 -4.439 2.608; H -2.421 -3.977 3.662; H -2.655 -5.221 2.412; H -3.561 -2.023 4.451; H -3.708 -0.351 5.029; H -4.620 -0.870 3.597; H -3.570 1.319 1.891; H -2.892 1.997 3.390; H -1.892 1.875 1.928; H -0.529 -1.292 4.687; H 0.209 0.032 3.766; H -0.922 0.397 5.088; H -1.073 3.469 -0.693; H -2.235 2.121 -0.612; H -1.529 2.604 -2.178; H 1.073 -3.469 0.693; H 2.235 -2.121 0.612; H 1.529 -2.604 2.178; H -0.082 -1.292 -1.757; H -1.535 -0.715 -1.256; H 0.082 1.292 1.757; H 1.535 0.715 1.256"}, "GaC7H23N2Si2 (the monomer)": {"search": "The learned potential OrbMol-v2 relaxed 40 shaken starts, with its groups turned and its ligands swung about the metal. DFT relaxed the shape that it has in the crystal's start, and the potential's lowest. They ended within 0.3 kJ/mol.", "net_unpaired_electrons": 0, "ligand_atoms_at_bonding_distance": "Ga has 1 C and 2 N", "dipole_D": 0.97, "structure_Å": "Ga -0.585 1.433 -0.357; Si 1.560 -0.732 -0.768; Si -0.762 -1.236 1.216; N -0.888 2.480 1.108; N 0.082 -0.274 0.032; C -1.042 2.073 -2.148; C 2.334 0.798 -1.558; C 2.813 -1.422 0.460; C 1.273 -2.000 -2.132; C -0.631 -3.075 0.819; C -0.084 -0.955 2.953; C -2.590 -0.783 1.204; H -0.544 2.250 2.035; H -1.196 3.446 1.050; H -0.902 1.280 -2.894; H -0.413 2.933 -2.420; H -2.092 2.398 -2.170; H 3.318 0.536 -1.982; H 2.504 1.603 -0.823; H 1.729 1.206 -2.383; H 2.453 -2.328 0.971; H 3.055 -0.675 1.233; H 3.750 -1.685 -0.058; H 0.542 -1.624 -2.865; H 0.887 -2.950 -1.733; H 2.210 -2.218 -2.672; H -1.075 -3.302 -0.163; H -1.183 -3.654 1.578; H 0.406 -3.444 0.815; H 0.988 -1.202 3.009; H -0.613 -1.577 3.695; H -0.199 0.097 3.262; H -3.038 -0.967 0.214; H -2.757 0.274 1.466; H -3.143 -1.396 1.936"}}}, "run_times": ["r²SCAN single point on a molecule, to choose its spin, in VASP (70 atoms): 78 s on 32 vCPUs (AMD EPYC).", "rev-vdW-DF2 relaxation of a crystal and its cell in VASP (140 atoms): 685 s on 16 vCPUs (AMD EPYC).", "single points on a crystal, up to r²SCAN+rVV10, in VASP (140 atoms): 755 s on 16 vCPUs (AMD EPYC).", "single points on a crystal, up to PBE0, in VASP (140 atoms): 7,159 s on 16 vCPUs (AMD EPYC).", "rev-vdW-DF2 single point on a molecule in its crystal's shape, in VASP (70 atoms): 202 s on 32 vCPUs (AMD EPYC).", "a search of a molecule's shapes, with the learned potential OrbMol-v2, 3 runs (35 to 70 atoms): 134 to 246 s each on 8 vCPUs (AMD EPYC, Intel Xeon).", "rev-vdW-DF2 relaxation of a molecule in VASP, 2 runs (70 atoms): 564 to 748 s each on 32 vCPUs (AMD EPYC).", "single points on a molecule, up to r²SCAN+rVV10, in VASP (70 atoms): 633 s on 32 vCPUs (AMD EPYC).", "single points on a molecule, up to PBE0, in VASP (70 atoms): 722 s on 32 vCPUs (Intel Xeon).", "r²SCAN single point on a molecule, to choose its spin, in VASP (35 atoms): 57 s on 16 vCPUs (AMD EPYC).", "rev-vdW-DF2 relaxation of a molecule in VASP, 2 runs (35 atoms): 482 to 866 s each on 16 vCPUs (AMD EPYC).", "single points on a molecule, up to r²SCAN+rVV10, in VASP (35 atoms): 379 s on 16 vCPUs (AMD EPYC).", "single points on a molecule, up to PBE0, in VASP (35 atoms): 140 s on 16 vCPUs (AMD EPYC)."]}